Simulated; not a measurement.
{"material": "GdB₂ on α-Ga₂O₃(0001)", "family": "contacts to zinc oxide and gallium oxide", "design": {"semiconductor": "alpha-Ga2O3", "face": "(0001)", "contact": "GdB2"}, "name": "GdB₂ on α-Ga₂O₃(0001)", "semiconductor": "alpha-Ga2O3", "semiconductor_face": "(0001)", "contact": "GdB2", "contact_structure": "relaxed from COD 1510702", "contact_space_group": "P6/mmm", "spin": "none, so any magnetic order is left out", "terminating_element": null, "segregated_element": null, "method": "Periodic cells of alternating semiconductor and contact, each with two interfaces and its own orientation of the contact, which takes the strain. The learned potential PET-MAD chose each cell's endings and arrangement. Our DFT code then relaxed all but the semiconductor's middle in r²SCAN (PAW, 480 eV). A barrier joins r²SCAN's Fermi level to the bulk's HSE06 band edges through the electrostatic potential in that middle, with spin–orbit coupling in the valence edge. It and the interface energy are means of the cell's two interfaces. The interface energy is against the bulk semiconductor and the strained contact, whose strain energy is the learned potential's, at the chemical potentials given, which are in the middle of any range that is left free, and against the pure element for any added atoms. That with no reservoir has each cell at the potentials that favour it least, of those that the two crystals allow. A relaxation has settled once its forces are under 0.12 eV/Å and the next step promises under 0.03 eV, or once they are under 0.35 eV/Å and two steps have gained under 0.03 eV.", "check_against_measurements": {"summary": "This method failed its comparison with measurements on such contacts. Against published electron barriers of 28 contacts on ZnO and β-Ga₂O₃, it was 0.57 eV off (root mean square), and 0.28 eV too low on average. The difference between two contacts was 0.75 eV off, which is worse than the 0.25 eV of predicting none, as it makes barriers vary with the metal far more than measured ones do. Compounds and interface energies are unchecked. That comparison came before the search was made to favour stoichiometric faces, and a rerun of most of its cases was still worse than predicting none. The calculated gaps of ZnO and β-Ga₂O₃ are only 2.50 and 4.19 eV, against a measured 3.35 (as quoted in Allen's thesis, University of Canterbury, 2008) and 4.88 (as quoted by Mock et al., Physical Review B 96, 245205, 2017), so hole barriers are probably too low. So these values are this method's, and aren't known to be a real contact's.", "properties": {}}, "known_limit": "Where our DFT code holds a lanthanide's 4f shell in the core, it uses pslibrary's PAW files with an added f projector. That projector was set by agreement with VASP, so a repeat in VASP isn't wholly independent.", "notes": ["the 4f electrons of Gd are held in the core, as for a trivalent atom", "every interface is clean and at 0 K; the search lets the outer 3 to 4 Å of each crystal mix, which for a reactive metal can take up most or all of the contact, as that may be only 11 Å thick", "the search is short and can miss the lowest arrangement, and the barriers have no image lowering or band bending", "the k-mesh is shifted to leave out the zone's centre, so states at a band's very edge aren't sampled; a negative barrier means that the Fermi level lies in the band, and its size is rough", "VASP supplied the band edges' small steps from the k-mesh to the true extrema, and the spin–orbit shift", "the learned potential was given Y in place of Gd", "in choosing the cells, any more or less O than a stoichiometric face has was priced at whichever end of the semiconductor's range of chemical potentials favours it least"], "caution": "Some of these results are doubtful; see the notes after them.", "electron_barrier_eV": 0.1, "hole_barrier_eV": 4.52, "hse06_band_gap_eV": 4.62, "interface_energy_J_per_m2": -3.29, "interface_energy_with_no_reservoir_J_per_m2": -0.19, "values_are": "means over the cells", "cells_without_a_result": 0, "barrier_standard_error_eV": 0.41, "barrier_standard_error_is": "from the difference between a cell's two interfaces", "chemical_potentials_against_the_elements_eV": {"Ga": -2.59, "O": -1.72, "Gd": -0.86, "B": -0.43}, "cells": [{"contact_face": "(0001)", "contact_strains_percent": [-1.5, -1.5], "area_angstrom2": 64.5, "formula": "B42Ga59Gd29O99", "electron_barrier_eV": 0.1, "hole_barrier_eV": 4.52, "interface_energy_J_per_m2": -3.29, "rough_electron_barriers_at_the_semiconductors_upper_and_lower_faces_from_the_field_in_its_middle_eV": [-0.31, 0.51], "k_mesh": [4, 4, 1], "largest_force_eV_per_angstrom": 0.032, "relaxation_settled": true, "thickest_mixed_layer_angstrom": 1.4, "contact_atoms": 71, "contact_atoms_over_3.6_angstrom_from_the_semiconductors": 43, "structure_from_the_learned_potential": {"lattice_angstrom": [[0.0, 8.633, 0.0], [-7.476, -4.317, 0.0], [-2.837, -0.403, 37.592]], "species": ["B", "B", "B", "B", "B", "B", "B", "B", "B", "B", "B", "B", "B", "B", "Gd", "Gd", "Gd", "Gd", "Gd", "Gd", "Gd", "O", "O", "O", "O", "O", "O", "O", "O", "O", "Gd", "Ga", "Ga", "Ga", "Ga", "Ga", "O", "O", "O", "O", "O", "O", "O", "O", "O", "Ga", "Ga", "Ga", "Ga", "Ga", "Ga", "O", "O", "O", "O", "O", "O", "O", "O", "O", "Ga", "Ga", "Ga", "Ga", "Ga", "Ga", "O", "O", "O", "O", "O", "O", "O", "O", "O", "Ga", "Ga", "Ga", "Ga", "Ga", "Ga", "O", "O", "O", "O", "O", "O", "O", "O", "O", "Ga", "Ga", "Ga", "Ga", "Ga", "Ga", "O", "O", "O", "O", "O", "O", "O", "O", "O", "Ga", "Ga", "Ga", "Ga", "Ga", "Ga", "O", "O", "O", "O", "O", "O", "O", "O", "O", "Ga", "Ga", "Ga", "Ga", "Ga", "Ga", "O", "O", "O", "O", "O", "O", "O", "O", "O", "Ga", "Ga", "Ga", "Ga", "Ga", "Ga", "O", "O", "O", "O", "O", "O", "O", "O", "O", "Ga", "Ga", "Ga", "Ga", "Ga", "Ga", "O", "O", "O", "O", "O", "O", "O", "O", "O", "Ga", "Ga", "Ga", "Ga", "Ga", "Ga", "O", "O", "O", "O", "O", "O", "O", "O", "O", "Gd", "Gd", "Gd", "Gd", "Gd", "Gd", "Gd", "B", "B", "B", "B", "B", "B", "B", "B", "B", "B", "B", "B", "B", "B", "Gd", "Gd", "Gd", "Gd", "Gd", "Gd", "Gd", "B", "B", "B", "B", "B", "B", "B", "B", "B", "B", "B", "B", "B", "B", "Gd", "Gd", "Gd", "Gd", "Gd", "Gd", "Gd"], "cartesian_positions_angstrom": [[-1.779, 5.135, -15.078], [-6.059, 0.202, -15.08], [-7.123, 3.278, -15.078], [-0.002, 5.751, -15.014], [-2.145, 3.305, -14.996], [-1.046, 0.193, -14.994], [-4.292, 0.8, -14.996], [-0.686, 2.017, -14.994], [-3.906, 2.704, -14.994], [-2.891, -0.426, -14.992], [-6.394, -1.662, -14.982], [-3.225, 6.358, -14.98], [-5.342, 3.921, -14.979], [-4.987, -2.884, -14.889], [-2.493, 1.435, -13.169], [-0.367, 3.816, -13.108], [-5.616, 2.086, -13.105], [-1.498, 7.037, -13.101], [-3.445, 4.578, -12.96], [-6.774, -3.63, -12.954], [-4.744, -0.963, -12.958], [-1.578, 5.212, -11.936], [-7.153, 3.065, -11.937], [-6.226, 0.339, -11.936], [-1.398, 2.576, -11.474], [-4.025, 1.809, -11.472], [-2.043, -0.077, -11.466], [-6.389, -2.181, -11.395], [-3.67, -2.007, -11.4], [-4.886, 4.184, -11.394], [-0.0, 5.75, -10.517], [-2.49, 1.439, -10.348], [-4.98, 5.754, -10.293], [-0.008, 2.725, -9.899], [-4.846, 2.942, -9.898], [-2.614, -1.352, -9.899], [-0.971, 1.363, -9.051], [-3.184, 2.791, -9.052], [-3.316, 0.162, -9.05], [-5.838, 1.53, -9.043], [-0.739, 4.289, -9.041], [-0.894, 7.126, -9.042], [-5.735, -1.537, -9.003], [-3.442, 5.737, -9.006], [-5.767, 4.433, -9.002], [-5.003, 0.029, -8.136], [-0.013, 8.602, -8.137], [-2.457, 4.319, -8.136], [-7.477, 1.439, -7.499], [-4.985, 5.756, -7.512], [-2.492, 1.438, -7.508], [-6.723, 3.005, -6.784], [-6.496, 0.004, -6.784], [-1.732, 5.624, -6.783], [-4.0, 4.302, -6.766], [-4.217, -1.3, -6.767], [-6.734, -3.003, -6.765], [-4.227, 1.323, -6.758], [-1.725, 2.999, -6.759], [-1.522, -0.007, -6.759], [0.005, 2.876, -5.895], [-2.496, -1.442, -5.895], [-4.985, 2.882, -5.895], [-4.973, 0.0, -5.288], [-7.483, -4.307, -5.288], [-2.498, 4.305, -5.287], [-3.239, -0.126, -4.51], [-0.764, 1.574, -4.51], [-3.473, 2.868, -4.51], [-5.738, 4.192, -4.523], [-3.254, 5.883, -4.523], [-5.959, -1.443, -4.523], [-0.749, 4.195, -4.526], [-5.751, 1.569, -4.526], [-0.975, 7.184, -4.526], [-2.492, 1.439, -3.657], [-4.984, -2.878, -3.657], [0.0, 5.755, -3.657], [0.0, 2.878, -3.064], [-2.492, -1.439, -3.064], [-4.984, 2.878, -3.064], [-6.72, 0.128, -2.24], [-1.736, 2.75, -2.24], [-6.498, -2.878, -2.24], [-1.736, 0.128, -2.24], [-4.228, -1.567, -2.24], [-1.513, 5.755, -2.24], [-4.228, 4.445, -2.24], [-6.72, 2.75, -2.24], [-4.005, 1.439, -2.24], [-4.984, 0.0, -1.417], [-7.476, -4.316, -1.417], [-2.492, 4.316, -1.417], [-2.492, 1.439, -0.823], [-4.984, 5.755, -0.823], [-7.476, 1.439, -0.823], [-0.757, 1.311, 0.0], [-5.741, -1.311, 0.0], [-0.979, 4.316, 0.0], [-3.249, 5.627, 0.0], [-0.757, 7.322, 0.0], [-3.471, 0.0, 0.0], [-5.741, 1.311, 0.0], [-3.249, 3.006, 0.0], [-5.963, 4.316, 0.0], [0.0, 2.878, 0.823], [-2.492, -1.439, 0.823], [-4.984, 2.878, 0.823], [-4.984, 0.0, 1.417], [-7.476, -4.316, 1.417], [-2.492, 4.316, 1.417], [-4.228, 1.567, 2.24], [-6.72, -0.128, 2.24], [-4.005, -1.439, 2.24], [-6.72, -2.75, 2.24], [-1.736, -0.128, 2.24], [-6.498, 2.878, 2.24], [-1.736, 5.884, 2.24], [-4.228, 4.188, 2.24], [-1.513, 2.878, 2.24], [-2.492, 1.439, 3.064], [-4.984, -2.878, 3.064], [0.0, 5.755, 3.064], [0.0, 2.878, 3.657], [-2.492, -1.439, 3.657], [-4.984, 2.878, 3.657], [-5.746, -1.564, 4.529], [-3.238, 0.123, 4.529], [-5.96, 1.45, 4.525], [-0.767, 7.06, 4.528], [-5.732, 4.438, 4.525], [-0.972, 1.443, 4.529], [-3.259, 2.745, 4.524], [-0.755, 4.438, 4.53], [-3.47, 5.768, 4.529], [-4.982, 0.01, 5.29], [-7.469, -4.323, 5.289], [-2.501, 4.313, 5.289], [-2.475, 1.436, 5.892], [-4.989, -2.863, 5.892], [-0.01, 5.744, 5.892], [-1.747, 3.007, 6.771], [-6.49, 0.011, 6.772], [-6.712, -3.017, 6.773], [-6.74, 2.985, 6.774], [-4.196, 1.303, 6.775], [-4.012, 4.346, 6.774], [-1.513, -0.009, 6.794], [-4.217, -1.308, 6.794], [-1.741, 5.632, 6.796], [-4.984, 2.878, 7.453], [0.0, 2.878, 7.487], [-2.49, 7.195, 7.573], [-4.924, -0.025, 8.142], [-2.498, 4.379, 8.142], [-0.047, 8.595, 8.142], [-5.816, 4.169, 8.999], [-3.445, 2.955, 9.0], [-5.682, 1.51, 8.998], [-0.785, 4.198, 9.03], [-0.745, 1.534, 9.032], [-5.935, -1.415, 9.033], [-3.162, -0.068, 9.08], [-3.339, 5.926, 9.082], [-0.966, 7.094, 9.083], [-7.371, 1.384, 9.844], [-5.082, 5.694, 9.846], [-2.491, 1.557, 9.846], [-4.981, 2.878, 10.24], [-7.473, -1.438, 10.283], [-2.49, 7.195, 10.433], [-4.666, 4.406, 11.352], [-6.461, 2.387, 11.352], [-3.818, 1.841, 11.352], [-7.202, 0.117, 11.422], [-6.264, -2.451, 11.423], [-1.48, 2.338, 11.423], [-1.108, 7.98, 11.602], [-3.862, -0.635, 11.603], [-2.499, 5.605, 11.605], [-3.086, 3.57, 12.666], [-6.529, 4.174, 12.667], [-5.328, 0.888, 12.667], [-2.274, 0.495, 12.911], [-0.92, 6.042, 12.909], [-4.269, -2.22, 12.911], [-7.472, -1.438, 13.104], [-4.978, 2.878, 14.676], [-2.486, 7.193, 14.772], [-1.437, 4.141, 14.775], [-0.366, 0.995, 14.777], [-5.655, -0.823, 14.777], [-6.716, 2.278, 14.801], [-3.592, 1.671, 14.801], [-4.627, 4.682, 14.802], [-1.816, 2.282, 14.824], [-7.076, 0.438, 14.824], [-6.043, -2.718, 14.825], [-3.927, -0.209, 14.836], [-0.7, 7.828, 14.836], [-2.831, 5.332, 14.838], [-2.142, 0.418, 16.745], [-3.204, 3.495, 16.747], [-5.333, 1.033, 16.747], [-7.472, -1.438, 16.752], [-4.267, -2.067, 16.747], [-6.401, 4.108, 16.747], [-1.053, 5.968, 16.746], [-0.706, 7.815, 18.694], [-1.773, 2.266, 18.695], [-3.908, -0.204, 18.698], [-6.045, -2.673, 18.695], [-2.838, 5.346, 18.702], [-4.977, 2.881, 18.695], [-7.111, 0.412, 18.699], [-2.485, 7.196, 18.684], [-3.553, 1.642, 18.693], [-5.69, -0.821, 18.685], [-0.35, 1.028, 18.687], [-4.621, 4.728, 18.691], [-6.754, 2.262, 18.693], [-1.415, 4.113, 18.683], [-2.124, 0.417, 20.65], [-3.195, 3.488, 20.64], [-5.334, 1.03, 20.651], [-7.47, -1.443, 20.65], [-4.276, -2.05, 20.639], [-6.409, 4.117, 20.651], [-1.055, 5.972, 20.638]]}, "structure_relaxed_in_r2scan": {"lattice_angstrom": [[0.0, 8.633, 0.0], [-7.476, -4.317, 0.0], [-2.845, -0.415, 37.868]], "species": ["B", "B", "B", "B", "B", "B", "B", "B", "B", "B", "B", "B", "B", "B", "Gd", "Gd", "Gd", "Gd", "Gd", "Gd", "Gd", "O", "O", "O", "O", "O", "O", "O", "O", "O", "Gd", "Ga", "Ga", "Ga", "Ga", "Ga", "O", "O", "O", "O", "O", "O", "O", "O", "O", "Ga", "Ga", "Ga", "Ga", "Ga", "Ga", "O", "O", "O", "O", "O", "O", "O", "O", "O", "Ga", "Ga", "Ga", "Ga", "Ga", "Ga", "O", "O", "O", "O", "O", "O", "O", "O", "O", "Ga", "Ga", "Ga", "Ga", "Ga", "Ga", "O", "O", "O", "O", "O", "O", "O", "O", "O", "Ga", "Ga", "Ga", "Ga", "Ga", "Ga", "O", "O", "O", "O", "O", "O", "O", "O", "O", "Ga", "Ga", "Ga", "Ga", "Ga", "Ga", "O", "O", "O", "O", "O", "O", "O", "O", "O", "Ga", "Ga", "Ga", "Ga", "Ga", "Ga", "O", "O", "O", "O", "O", "O", "O", "O", "O", "Ga", "Ga", "Ga", "Ga", "Ga", "Ga", "O", "O", "O", "O", "O", "O", "O", "O", "O", "Ga", "Ga", "Ga", "Ga", "Ga", "Ga", "O", "O", "O", "O", "O", "O", "O", "O", "O", "Ga", "Ga", "Ga", "Ga", "Ga", "Ga", "O", "O", "O", "O", "O", "O", "O", "O", "O", "Gd", "Gd", "Gd", "Gd", "Gd", "Gd", "Gd", "B", "B", "B", "B", "B", "B", "B", "B", "B", "B", "B", "B", "B", "B", "Gd", "Gd", "Gd", "Gd", "Gd", "Gd", "Gd", "B", "B", "B", "B", "B", "B", "B", "B", "B", "B", "B", "B", "B", "B", "Gd", "Gd", "Gd", "Gd", "Gd", "Gd", "Gd"], "cartesian_positions_angstrom": [[-1.778, 5.148, -15.136], [-6.055, 0.202, -15.136], [-7.104, 3.286, -15.139], [0.007, 5.752, -15.098], [-2.158, 3.317, -15.082], [-1.034, 0.216, -15.091], [-4.282, 0.788, -15.078], [-0.678, 2.02, -15.066], [-3.899, 2.713, -15.07], [-2.89, -0.416, -15.07], [-6.389, -1.652, -15.084], [-3.214, 6.358, -15.078], [-5.344, 3.921, -15.08], [-4.979, -2.879, -14.983], [-2.486, 1.443, -13.24], [-0.393, 3.786, -13.168], [-5.569, 2.085, -13.161], [-1.5, 7.082, -13.173], [-3.477, 4.573, -13.022], [-6.756, -3.591, -13.023], [-4.716, -0.985, -13.013], [-1.586, 5.239, -12.0], [-7.135, 3.076, -11.995], [-6.228, 0.33, -11.996], [-1.422, 2.65, -11.33], [-4.065, 1.768, -11.336], [-1.993, -0.092, -11.344], [-6.415, -2.176, -11.34], [-3.668, -1.99, -11.332], [-4.871, 4.165, -11.331], [-0.002, 5.756, -10.587], [-2.49, 1.438, -10.34], [-4.987, 5.753, -10.304], [-0.049, 2.724, -9.892], [-4.823, 2.912, -9.89], [-2.604, -1.32, -9.893], [-0.976, 1.376, -8.957], [-3.196, 2.781, -8.952], [-3.304, 0.157, -8.957], [-5.862, 1.526, -8.973], [-0.731, 4.316, -8.97], [-0.884, 7.11, -8.973], [-5.75, -1.545, -8.948], [-3.449, 5.75, -8.945], [-5.757, 4.428, -8.944], [-5.01, 0.02, -8.131], [-0.006, 8.599, -8.13], [-2.461, 4.329, -8.129], [-7.476, 1.438, -7.574], [-4.984, 5.755, -7.534], [-2.492, 1.44, -7.514], [-6.74, 2.997, -6.733], [-6.495, 0.022, -6.732], [-1.717, 5.613, -6.731], [-4.005, 4.316, -6.701], [-4.228, -1.309, -6.703], [-6.72, -3.008, -6.702], [-4.22, 1.315, -6.696], [-1.733, 2.997, -6.695], [-1.522, 0.004, -6.696], [0.01, 2.885, -5.904], [-2.49, -1.451, -5.904], [-4.996, 2.881, -5.904], [-4.971, 0.004, -5.297], [-7.486, -4.307, -5.297], [-2.496, 4.303, -5.296], [-3.245, -0.132, -4.466], [-0.755, 1.572, -4.465], [-3.476, 2.876, -4.464], [-5.746, 4.187, -4.479], [-3.245, 5.88, -4.479], [-5.961, -1.433, -4.478], [-0.754, 4.189, -4.479], [-5.743, 1.569, -4.478], [-0.979, 7.192, -4.478], [-2.492, 1.439, -3.657], [-4.984, -2.878, -3.657], [0.0, 5.755, -3.657], [0.0, 2.878, -3.064], [-2.492, -1.439, -3.064], [-4.984, 2.878, -3.064], [-6.72, 0.128, -2.24], [-1.736, 2.75, -2.24], [-6.498, -2.878, -2.24], [-1.736, 0.128, -2.24], [-4.228, -1.567, -2.24], [-1.513, 5.755, -2.24], [-4.228, 4.445, -2.24], [-6.72, 2.75, -2.24], [-4.005, 1.439, -2.24], [-4.984, 0.0, -1.417], [-7.476, -4.316, -1.417], [-2.492, 4.316, -1.417], [-2.492, 1.439, -0.823], [-4.984, 5.755, -0.823], [-7.476, 1.439, -0.823], [-0.757, 1.311, 0.0], [-5.741, -1.311, 0.0], [-0.979, 4.316, 0.0], [-3.249, 5.627, 0.0], [-0.757, 7.322, 0.0], [-3.471, 0.0, 0.0], [-5.741, 1.311, 0.0], [-3.249, 3.006, 0.0], [-5.963, 4.316, 0.0], [0.0, 2.878, 0.823], [-2.492, -1.439, 0.823], [-4.984, 2.878, 0.823], [-4.984, 0.0, 1.417], [-7.476, -4.316, 1.417], [-2.492, 4.316, 1.417], [-4.228, 1.567, 2.24], [-6.72, -0.128, 2.24], [-4.005, -1.439, 2.24], [-6.72, -2.75, 2.24], [-1.736, -0.128, 2.24], [-6.498, 2.878, 2.24], [-1.736, 5.884, 2.24], [-4.228, 4.188, 2.24], [-1.513, 2.878, 2.24], [-2.492, 1.439, 3.064], [-4.984, -2.878, 3.064], [0.0, 5.755, 3.064], [0.0, 2.878, 3.657], [-2.492, -1.439, 3.657], [-4.984, 2.878, 3.657], [-5.736, -1.561, 4.487], [-3.244, 0.127, 4.491], [-5.964, 1.444, 4.483], [-0.759, 7.065, 4.49], [-5.736, 4.443, 4.482], [-0.977, 1.434, 4.488], [-3.252, 2.748, 4.482], [-0.763, 4.446, 4.488], [-3.473, 5.761, 4.49], [-4.986, 0.013, 5.305], [-7.465, -4.32, 5.305], [-2.502, 4.31, 5.305], [-2.474, 1.433, 5.898], [-4.987, -2.856, 5.898], [-0.017, 5.745, 5.898], [-1.737, 3.01, 6.71], [-6.496, 0.004, 6.71], [-6.72, -3.009, 6.711], [-6.732, 2.992, 6.719], [-4.208, 1.308, 6.722], [-4.014, 4.336, 6.72], [-1.509, -0.02, 6.747], [-4.211, -1.293, 6.745], [-1.756, 5.632, 6.748], [-4.984, 2.879, 7.472], [0.001, 2.879, 7.499], [-2.492, 7.194, 7.6], [-4.919, -0.021, 8.154], [-2.505, 4.387, 8.155], [-0.054, 8.588, 8.155], [-5.799, 4.173, 8.931], [-3.457, 2.938, 8.931], [-5.698, 1.527, 8.93], [-0.778, 4.2, 8.958], [-0.757, 1.546, 8.952], [-5.945, -1.424, 8.954], [-3.16, -0.067, 9.024], [-3.347, 5.934, 9.018], [-0.97, 7.087, 9.024], [-7.376, 1.384, 9.857], [-5.083, 5.7, 9.85], [-2.496, 1.553, 9.851], [-4.986, 2.883, 10.236], [-7.479, -1.438, 10.275], [-2.486, 7.194, 10.47], [-4.656, 4.425, 11.285], [-6.479, 2.39, 11.282], [-3.815, 1.828, 11.28], [-7.184, 0.113, 11.343], [-6.279, -2.469, 11.331], [-1.492, 2.347, 11.338], [-1.102, 7.982, 11.551], [-3.861, -0.629, 11.556], [-2.487, 5.59, 11.534], [-3.078, 3.573, 12.66], [-6.537, 4.172, 12.674], [-5.328, 0.886, 12.669], [-2.249, 0.51, 12.943], [-0.925, 6.008, 12.946], [-4.296, -2.213, 12.93], [-7.465, -1.451, 13.143], [-4.977, 2.876, 14.742], [-2.49, 7.193, 14.805], [-1.451, 4.133, 14.818], [-0.36, 0.979, 14.818], [-5.645, -0.815, 14.81], [-6.717, 2.282, 14.854], [-3.592, 1.672, 14.855], [-4.622, 4.684, 14.857], [-1.828, 2.28, 14.86], [-7.076, 0.436, 14.855], [-6.034, -2.727, 14.855], [-3.924, -0.212, 14.858], [-0.697, 7.817, 14.851], [-2.845, 5.328, 14.848], [-2.133, 0.405, 16.822], [-3.201, 3.492, 16.838], [-5.335, 1.028, 16.843], [-7.467, -1.437, 16.824], [-4.264, -2.064, 16.829], [-6.402, 4.104, 16.835], [-1.059, 5.96, 16.819], [-0.709, 7.805, 18.801], [-1.779, 2.253, 18.798], [-3.909, -0.213, 18.811], [-6.048, -2.675, 18.796], [-2.844, 5.345, 18.821], [-4.979, 2.872, 18.812], [-7.115, 0.41, 18.817], [-2.485, 7.191, 18.81], [-3.547, 1.641, 18.812], [-5.687, -0.828, 18.798], [-0.351, 1.027, 18.802], [-4.622, 4.726, 18.817], [-6.756, 2.255, 18.82], [-1.416, 4.111, 18.807], [-2.119, 0.418, 20.799], [-3.199, 3.484, 20.788], [-5.335, 1.023, 20.799], [-7.462, -1.453, 20.786], [-4.274, -2.054, 20.799], [-6.41, 4.109, 20.79], [-1.061, 5.957, 20.787]]}}], "notes_on_the_results": {"notes": ["in cell 1 one or more of the contact's atoms have at least four O neighbours, as in their oxide, which the mixed layer's thickness can miss; the barrier is that of this reacted interface", "in cell 1 the two interfaces together hold much more O than the semiconductor's formula gives, as the search could add and remove atoms; a real contact with less O to draw on could have another barrier", "at electron barriers under 0.27 eV the Fermi level is inside r²SCAN's own conduction band, whose electrons may hold the barrier up", "a negative interface energy may mean that the two crystals gain by reacting, or may come from where a free chemical potential was put in its range. The barrier is that of the arrangements found, and another search could give a different one", "the search could add or remove atoms at the chemical potentials given, as if from a reservoir, and the interface energy includes what that gained; had the two crystals been their only source, with pure elements left over, the same cells would give −0.19 J/m², or less if those elements reacted in turn"]}, "run_times": ["structure search with the learned potential PET-MAD (229 atoms): 1,138 s on 16 vCPUs (AMD EPYC).", "r²SCAN relaxation in our DFT code (229 atoms): 5,141 s on 16 vCPUs (Intel Xeon).", "r²SCAN single point in our DFT code (229 atoms): 3,231 s on 16 vCPUs (Intel Xeon)."]}